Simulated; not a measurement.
{"formula": "CeRh4B4", "space_group": "P4_2/nmc", "property": "orbital make-up of the electronic states", "method": {"name": "r²SCAN, with Löwdin's projections of the states", "program": "our DFT code", "known_error": "In our tests on 61 crystals, our DFT code and VASP agreed within 0.05 eV on a centre and 1 point on a share nine times in ten, but another choice of orbitals often changes a share by 10 to 60% of itself, and typically moves a centre by 0.1 eV, or by 0.3 for an early metal's d and 0.7 for a metal's p."}, "notes": ["Our DFT code projects the states on free atoms' orbitals, made orthogonal by Löwdin's method, and our own script averages over energy, so counts and shares are approximate.", "A shell's centre is the mean energy of the middle 80% of its filled states, over all its element's atoms, and its marks are the means around their 10% and 90% points. Its count includes its share of the bonds, so a formally empty shell has one too.", "Energies are from the Fermi level, and states are counted down to −12 eV, or −17 for Ce 5d and B 2p. A shell may have gaps between its marks, so its centre is a mean and needn't be a level. Weight in a distant band can pull a mark far out, and the centre too.", "Densities of states are of both spins, and are converged to about 5%, except beside narrow peaks and in dips. Those at the Fermi level are averaged over about 0.1 eV, so beside a steep edge they take in its tail.", "The rest of the states lies in shells that aren't named, such as most elements' outer s, or in no orbital, as between the atoms. Most metals' empty p shells aren't projected on, so their neighbours' counts and shares take in part of that weight.", "The d shell of Ce is wide enough to take in part of the neighbours' states, so its weight in the filled states and at the Fermi level can be too high.", "These states are calculated without spin–orbit coupling, which would split Ce 4f.", "The remaining notes are on the crystal's structure and ground state.", "A real form can lie above another if it is made at high pressure or temperature. DFT can also misrank two forms, as r²SCAN puts rutile above anatase, and hcp Co above bcc.", "r²SCAN leaves the 4f electron of trivalent Ce at the Fermi level, which can make an insulator a metal. A partly filled 4f shell has several states in r²SCAN, and a calculation can end in one that is up to 0.1 eV per atom above the lowest."], "caution": "The crystal's structure or ground state is in some doubt; see the notes after the results.", "structure": {"origin_choice": 2, "cell": {"a": 5.339, "c": 7.485}, "sites": [["Ce", "2a", 0.75, 0.25, 0.75], ["Rh", "8g", 0.25, -0.0001, 0.605], ["B", "8g", 0.25, 0.0814, 0.901]], "relaxed_in": "r²SCAN", "starting_structure": "a calculated one from the Materials Project"}, "values": {"filled_shells": {"Ce 5d": {"electrons_per_atom": 2.2, "centre_eV": -3.65, "lower_mark_eV": -8.7, "upper_mark_eV": -0.6}, "Ce 4f": {"electrons_per_atom": 1.1, "centre_eV": -0.92, "lower_mark_eV": -3.6, "upper_mark_eV": -0.1}, "Rh 4d": {"electrons_per_atom": 8.1, "centre_eV": -3.53, "lower_mark_eV": -6.4, "upper_mark_eV": -1.3}, "B 2p": {"electrons_per_atom": 2.4, "centre_eV": -4.58, "lower_mark_eV": -7.8, "upper_mark_eV": -1.2}}, "states_at_the_fermi_level_per_eV_per_atom": 0.61, "mean_states_per_eV_per_atom_in_ranges_from_the_fermi_level": {"−1.5 to 0 eV": 0.47, "−0.3 to 0 eV": 0.57, "0 to 0.3 eV": 0.57, "0 to 1.5 eV": 1.27}, "shares_at_the_fermi_level_percent": {"Rh 4d": 35, "Ce 4f": 34, "B 2p": 17, "Ce 5d": 8, "the rest": 5}, "states_at_the_fermi_level_per_eV_per_atom_of_its_element": {"Ce 5d": 0.45, "Ce 4f": 1.89, "Rh 4d": 0.49, "B 2p": 0.24}}, "ground_state": {"method": "r²SCAN", "program": "our DFT code", "energy_above_hull_meV_per_atom": 51, "magnetic_order": "antiferromagnetic"}, "notes_on_the_results": {"notes": ["Within 1.5 eV of the Fermi level the density of states, per eV and atom and averaged over about 0.1 eV, is highest (2.90) at +1.10 eV. It stays above half of that from +0.93 to +1.28 eV. Within 1.5 eV of the Fermi level it is lowest (0.19) at −0.90 eV.", "The remaining notes are on the crystal's structure and ground state.", "Another structure of this formula, one built by analogy with a form of CeIr₄B₄, in space group P4_2/n, lies 37 meV per atom below the crystal.", "Only some starts reach its moments, and DFT often gives such a metal moments that the real one lacks, so this one's may not be real."]}, "run_times": {"this_property": ["Our DFT code, r²SCAN single point with density of states (36 atoms, 6×6×6 k-mesh, 10×10×10 k-mesh for the density of states, spin-polarised): 5.0 min on 16 vCPUs (AMD EPYC)."]}}